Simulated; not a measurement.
{"formula": "MgTeO4", "space_group": "P2/c", "property": "orbital make-up of the electronic states", "method": {"name": "r²SCAN, with Löwdin's projections of the states", "program": "our DFT code", "known_error": "In our tests on 61 crystals, our DFT code and VASP agreed within 0.05 eV on a centre and 1 point on a share nine times in ten, but another choice of orbitals often changes a share by 10 to 60% of itself, and typically moves a centre by 0.1 eV, or by 0.3 for an early metal's d and 0.7 for a metal's p."}, "notes": ["Our DFT code projects the states on free atoms' orbitals, made orthogonal by Löwdin's method, and our own script averages over energy, so counts and shares are approximate.", "A shell's centre is the mean energy of the middle 80% of its filled states, over all its element's atoms, and its marks are the means around their 10% and 90% points. Its count includes its share of the bonds, so a formally empty shell has one too.", "What a shell has below the lowest energy that is counted, as in the 2s bands of N, O and F, is left out, so its count can be short.", "Energies are from the valence-band top, and states are counted down to −12 eV, or −17 for Te 5s. A shell may have gaps between its marks, so its centre is a mean and needn't be a level. Weight in a distant band can pull a mark far out, and the centre too.", "The shares of the highest filled and the lowest empty state are means over any states that are degenerate with them. Those within 0.3 eV can differ, since a flatter band nearby can outweigh that state.", "The rest of the states lies in shells that aren't named, such as most elements' outer s, or in no orbital, as between the atoms. Most metals' empty p shells aren't projected on, so their neighbours' counts and shares take in part of that weight.", "These states are calculated without spin–orbit coupling, which would split Te 5p.", "The remaining notes are on the crystal's structure and ground state.", "The gap in r²SCAN is typically 20 to 30% too narrow, by our tests."], "values": {"filled_shells": {"Te 5s": {"electrons_per_atom": 0.7, "centre_eV": -9.7, "lower_mark_eV": -10.8, "upper_mark_eV": -8.2}, "Te 5p": {"electrons_per_atom": 1.3, "centre_eV": -5.49, "lower_mark_eV": -6.8, "upper_mark_eV": -3.4}, "O 2p": {"electrons_per_atom": 5.1, "centre_eV": -2.5, "lower_mark_eV": -6.2, "upper_mark_eV": -0.5}}, "shares_within_0.3_eV_of_the_valence_band_top_percent": {"O 2p": 98, "Te 5p": 1, "the rest": 2}, "shares_within_0.3_eV_of_the_conduction_band_bottom_percent": {"O 2p": 36, "Te 5s": 32, "the rest": 32}, "shares_of_the_highest_filled_state_percent": {"O 2p": 98, "the rest": 1}, "shares_of_the_lowest_empty_state_percent": {"O 2p": 32, "Te 5s": 31, "the rest": 36}}, "structure": {"cell": {"a": 4.689, "b": 5.599, "c": 5.038, "beta": 93.11}, "sites": [["Mg", "2e", 0, 0.1526, 0.25], ["Te", "2f", 0.5, 0.6662, 0.25], ["O", "4g", 0.24, 0.1229, 0.5949], ["O", "4g", 0.2818, 0.395, 0.0665]], "relaxed_in": "r²SCAN", "starting_structure": "a calculated one from the Materials Project"}, "ground_state": {"method": "r²SCAN", "program": "our DFT code", "energy_above_hull_meV_per_atom": 0, "magnetic_order": "none"}, "run_times": {"this_property": ["Our DFT code, r²SCAN single point with density of states (12 atoms, 150 k-points, 1,320-point k-mesh for the density of states): 11 s on 16 vCPUs (AMD EPYC)."]}}